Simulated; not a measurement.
{"formula": "Mg30NiTiO32", "space_group": "P4/mmm", "property": "magnetic ground state among collinear orders", "method": {"name": "r²SCAN+U (U = 2.4 eV on Ni and 1.4 eV on Ti)", "program": "dft", "known_error": "On oxides and halides with a U in our tests, it told rightly whether a magnet has a net moment or is an antiferromagnet in 158 of 184, missed measured ordered moments by 0.3 μB on average, and gave an order to 10 of 11 that really have none. Its competing phases and elements may have used any of our builds. Put on one zero, their energies agreed within 0.13 meV per atom in nine of ten, but about one magnetic run in fifty ended in another state."}, "notes": ["The moments are spins alone, and a site's is that within a sphere whose radius is about 0.4 of its atom's shortest bond.", "In our tests on oxides, the gap in r²SCAN with a U missed measured ones by 0.5 eV on average, and was about as often too wide as too narrow."], "caution": "Some of these results are doubtful; see the notes after them.", "structure": {"cell": {"a": 8.411, "c": 8.478}, "sites": [["Mg", "1a", 0, 0, 0], ["Mg", "1b", 0, 0, 0.5], ["Mg", "2e", 0, 0.5, 0.5], ["Mg", "2f", 0, 0.5, 0], ["Mg", "4j", 0.2518, 0.2518, 0], ["Mg", "4k", 0.2487, 0.2487, 0.5], ["Mg", "8s", 0.2501, 0, 0.2491], ["Mg", "8t", 0.2493, 0.5, 0.2453], ["Ni", "1c", 0.5, 0.5, 0], ["Ti", "1d", 0.5, 0.5, 0.5], ["O", "2g", 0, 0, 0.2505], ["O", "2h", 0.5, 0.5, 0.2725], ["O", "4i", 0, 0.5, 0.2512], ["O", "4l", 0.2492, 0, 0], ["O", "4m", 0.2497, 0, 0.5], ["O", "4n", 0.2426, 0.5, 0], ["O", "4o", 0.2477, 0.5, 0.5], ["O", "8r", 0.2508, 0.2508, 0.2501]], "relaxed_in": "r²SCAN+U (U = 2.4 eV on Ni and 1.4 eV on Ti)", "starting_structure": "a calculated one from the Materials Project"}, "values": {"magnetic_order": "ferrimagnetic", "kind_of_order_is_decided_in_this_method": true, "net_moment_μB_per_formula_unit": 0.0, "site_moments_μB": {"Ni": 0.95, "Ti": -0.68}, "list_of_orders": [{"order": "spins opposed in all of the Ni–Ti pairs at 4.24 Å and half of the Ni–Ni pairs at 8.41 Å", "energy_meV_per_magnetic_atom": -4.9}, {"order": "the ground state's order (spins opposed in all of the Ni–Ti pairs at 4.24 Å and none of the Ni–Ni pairs at 8.41 Å)", "energy_meV_per_magnetic_atom": -4.9}, {"order": "spins opposed in all of the Ni–Ti pairs at 4.24 Å and all of the Ni–Ni pairs at 8.41 Å", "energy_meV_per_magnetic_atom": -4.9}, {"order": "parallel spins", "energy_meV_per_magnetic_atom": 0}]}, "ground_state": {"method": "r²SCAN+U", "program": "dft", "energy_above_hull_meV_per_atom": 49}, "notes_on_the_results": {"notes": ["By their coarse meshes of k-points, the list's energies can be several meV off.", "The lowest calculated mixture of competing phases rests on the fitted energy of Ni, with which that metal's compounds are usually off by 0.1 eV for each of its atoms, and seldom by over 0.3. Alloys and other metal-rich compounds of Ni are left out in r²SCAN+U, and one of them might lower the mixture.", "Spins are opposed in all of the Ni–Ti pairs at 4.24 Å. The pairs that O bridges at over 140° are Ni–O–Ti at 4.24 Å (180°), all opposed.", "This is the lowest state found from ten collinear starts. The list's distances and energies, per Ni or Ti atom, are from rougher runs with fewer k-points, on the structure relaxed from parallel spins. With the full k-points, and relaxed only where that promised a gain, this state lies 4.9 meV per Ni or Ti atom below parallel spins. Relaxing this order promised next to no gain, so its structure is the one to which the parallel start relaxed. The list leaves out further states, from −2.5 up.", "The electrons with a U may settle in several states, and this is the lowest that a search found in this cell."]}}